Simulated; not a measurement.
{"formula": "CsRb3Cu2As2", "space_group": "Pm", "property": "band gap under pressure", "method": {"name": "r²SCAN+rVV10, from cells of slightly less and more volume with the shape and atoms relaxed, at 0 K", "program": "dft", "known_error": "In our tests of r²SCAN on nine mostly stiff crystals without moments, the gap's dE/d ln V was on average 1.0 eV from the measured one and its dE/dP 7 meV per GPa, though a soft crystal's error per GPa can be many times that."}, "notes": ["The remaining notes are on the crystal's structure and ground state.", "The gap in r²SCAN+rVV10 is typically 20 to 30% too narrow, by our tests."], "caution": "Some of these results are doubtful; see the notes after them.", "values": {"gap_slope_with_pressure_meV_per_GPa": null, "gap_slope_with_log_volume_eV": null, "least_direct_gap_slope_with_log_volume_eV": null, "hydrostatic_bulk_modulus_GPa": 21.5}, "structure": {"cell": {"a": 6.258, "b": 6.115, "c": 6.878, "beta": 108.99}, "sites": [["Cs", "1a", 0, 0, 0], ["Rb", "1a", 0.3494, 0, 0.6774], ["Rb", "1b", 0.0812, 0.5, 0.3454], ["Rb", "1b", 0.7392, 0.5, 0.6708], ["Cu", "2c", 0.5464, 0.2516, 0.177], ["As", "1a", 0.7524, 0, 0.4175], ["As", "1b", 0.3351, 0.5, 0.9368]], "relaxed_in": "r²SCAN+rVV10", "starting_structure": "a calculated one from the Open Quantum Materials Database"}, "ground_state": {"method": "r²SCAN+rVV10", "program": "dft", "energy_above_hull_meV_per_atom": 5, "band_gap_eV": 1.17, "magnetic_order": "none"}, "notes_on_the_results": {"notes": ["With 2% less and more volume (steps of 0.02 in ln V), and the shape and atoms relaxed, the pressure changes by +0.45 and −0.41 GPa, which is a bulk modulus of 21.5 GPa. Each 1% of volume changes a by 0.26%, b by 0.48% and c by 0.31%, and the angles too.", "The r²SCAN+rVV10 gap changes by +8 meV when squeezed and by −19 meV when stretched. Those make no single slope. The squeezed side alone gives a dE/d ln V of −0.40 eV and the stretched side −0.96, and neither counts as a result.", "The least direct gap changes by +8 meV when squeezed and by −19 meV when stretched. Those make no single slope. The squeezed side alone gives a dE/d ln V of −0.40 eV and the stretched side −0.96, and neither counts as a result."]}, "run_times": {"this_property": ["r²SCAN+rVV10 relaxation in a fixed cell, 9 runs (8 atoms, 150 k-points): from 22 s (3 steps) to 38 s (2 steps) on 16 vCPUs (Intel Xeon), summing to 4.5 min.", "r²SCAN+rVV10 single point with band energies, 3 runs (8 atoms, 36 k-points): from 28 s (bands at 46 k-points) to 33 s (bands at 59 k-points) on 4 vCPUs (Intel Xeon), summing to 94 s.", "Together these used 79 vCPU-minutes."]}}